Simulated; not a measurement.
{"formula": "RbI2Br", "space_group": "Cm", "property": "refractive index and optical absorption", "method": {"name": "r²SCAN+rVV10 by independent particles, moved to HSE06's gap, without excitons, local fields, phonons or spin–orbit coupling", "program": "dft", "known_error": "In our tests on 54 crystals with direct gaps over 1.2 eV, it missed the refractive index measured below the gap by 3% on average, while Abbe numbers were about a quarter too high, and absorption near the edge was often only half the measured."}, "notes": ["Local fields, which are strong in a molecule or a molecular ion, would lower the index most along its bonds, and can halve the birefringence. If p, d or f levels of I form a band edge, spin–orbit coupling mixes them, which can brighten a weak or forbidden transition, though not one that parity forbids.", "The onsets share the error of HSE06's gap. In our tests on 150 semiconductors to which it gave 1 to 4 eV, HSE06 missed the measured gap by 0.3 eV on average, and was up to about 1 eV too narrow in ionic ones.", "Coordinates of k are in the reciprocal axes of the conventional cell.", "The remaining notes are on the crystal's structure and ground state.", "The gap of a halide in r²SCAN+rVV10 is typically 25 to 35% too narrow, by our tests.", "With spin–orbit coupling a gap in r²SCAN+rVV10 is usually too narrow, so it needn't be nearer the real one than the gap without."], "caution": "Some of these results are doubtful; see the notes after them.", "structure": {"cell": {"a": 10.393, "b": 5.602, "c": 5.843, "beta": 77.22}, "sites": [["Rb", "2a", 0, 0, 0], ["I", "2a", 0.2986, 0, 0.3035], ["I", "2a", 0.5005, 0, 0.5644], ["Br", "2a", 0.6903, 0, 0.8385]], "relaxed_in": "r²SCAN+rVV10", "starting_structure": "a calculated one from the Alexandria database"}, "values": {"refractive_index_at_long_wavelengths": 2.12, "electronic_permittivity": 4.5, "refractive_index_at_589_nm": 2.31, "refractive_index_at_589_nm_by_polarisation": {"at 46° from c": 1.76, "along b": 1.78, "at 33° from a": 3.12}, "birefringence_at_long_wavelengths": 1.018, "birefringence_at_589_nm": 1.362, "abbe_number": null, "onset_of_direct_absorption_at_1_per_μm_eV": 2.88, "onset_above_band_gap_eV": 0.47, "onset_of_direct_absorption_at_10_per_μm_eV": 2.99, "direct_absorption_at_589_nm_per_μm": 0, "efficiency_of_an_ideal_solar_cell_0.5_μm_thick_by_direct_absorption_percent": 4.9}, "ground_state": {"method": "r²SCAN+rVV10", "program": "dft", "energy_above_hull_meV_per_atom": 55, "magnetic_order": "none"}, "notes_on_the_results": {"notes": ["Every transition is moved up by 0.71 eV, which makes the least direct gap 2.87 eV, as in HSE06. The band gap in HSE06 is 2.41 eV, and without phonons nothing is absorbed between the two.", "The transition across r²SCAN+rVV10's least direct gap, at the zone-boundary point k = (1, 0, 0.5), is weak: its Kane energy 2|p|²/m is 0.04 eV, as a mean over polarisations. The first transition at that point whose mean Kane energy is 1 eV or more lies 1.56 eV higher.", "The polarisations' onsets lie close together: their spread, from where one reaches 1 per μm to where all do, is 0.04 eV.", "Up to 10 eV, the mean ε₂, smoothed by 0.1 eV, has peaks of 10 at 4.2 eV and 6.3 at 8.4 eV.", "The mean index rises by 0.2070 from 656 to 486 nm, for an Abbe number of 6.3, which doesn't count, since with phonons the crystal would absorb some of that light across its indirect gap.", "Sunlight (AM1.5G) offers 7.3 mA/cm² above the band gap of 2.41 eV, of which a film 500 nm thick on a mirror, with no reflection at its front, absorbs 2.6 by direct transitions. With only the radiative loss of a perfect absorber with that gap, a film's efficiency would be 4.9%. With so indirect a gap a real film also absorbs with a phonon's help, as silicon does, and could be far more efficient.", "Spin–orbit coupling, which is left out, narrows the least direct gap by 0.24 eV, and may move the onsets by as much.", "The remaining notes are on the crystal's structure and ground state.", "The crystal's relaxation moved far from the starting structure.", "The crystal lies 55 meV per atom above another structure of this formula, one built by analogy in space group Pnma."]}, "run_times": {"this_property": ["HSE06 single point with band energies (4 atoms, 4×4×4 k-mesh, bands at 3 k-points): 11 s on 16 vCPUs (Intel Xeon).", "r²SCAN+rVV10 single point with independent-particle optics (4 atoms, 100 k-points, 54 bands, k·p interpolation between the k-points): 48 s on 4 vCPUs (Intel Xeon).", "r²SCAN+rVV10 single point with independent-particle optics (4 atoms, 100 k-points, 1 k-point for the optics, 10 empty bands): 35 s on 4 vCPUs (Intel Xeon).", "Together these used 8.5 vCPU-minutes."]}}